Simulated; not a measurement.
{"formula": "SrCuAsF", "space_group": "P4/nmm", "property": "relaxed structure and formation energy", "method": {"name": "r²SCAN", "program": "dft", "known_error": "On compounds other than oxides and halides in our tests, it missed measured formation enthalpies by 0.06 eV per atom and volumes by 1.6% on average. Its competing phases and elements may have used any of our builds. Put on one zero, their energies agreed within 0.13 meV per atom in nine of ten, but about one magnetic run in fifty ended in another state."}, "notes": ["A learned potential took the relaxation's first steps, and DFT finished it. No distortion of lower symmetry was looked for, except any that an order of spins or orbitals brings, so the crystal may be unstable against one.", "The hull is built from a list of measured and predicted phases of these elements, in the same method. Most of those were relaxed by a learned potential and then loosely by DFT, which in a few left the potential's cell as it was.", "In our tests the cohesive energies of 22 transition metals missed by 0.4 eV per atom on average, and a compound carries its elements' errors in proportion.", "The states at the Fermi level are averaged over about 0.1 eV.", "Our list of phases has no other structure of this formula, so none was compared."], "structure": {"origin_choice": 2, "cell": {"a": 4.096, "c": 8.64}, "sites": [["Sr", "2c", 0.25, 0.25, 0.3378], ["Cu", "2a", 0.75, 0.25, 0], ["As", "2c", 0.25, 0.25, 0.8485], ["F", "2b", 0.75, 0.25, 0.5]], "relaxed_in": "r²SCAN", "before_relaxation": {"source": "a calculated one from the Alexandria database", "space_group": "P4/nmm", "origin_choice": 2, "cell": {"a": 4.157, "c": 8.598}, "sites": [["Sr", "2c", 0.25, 0.25, 0.3358], ["Cu", "2a", 0.75, 0.25, 0], ["As", "2c", 0.25, 0.25, 0.8485], ["F", "2b", 0.75, 0.25, 0.5]]}}, "values": {"formation_energy_eV_per_atom": -1.953, "energy_above_hull_meV_per_atom": 18, "cohesive_energy_eV_per_atom": 4.31, "band_gap_eV": 0.0, "states_at_fermi_level_per_eV_per_atom": 0.35, "unenhanced_sommerfeld_coefficient_mJ_per_K2_per_mol_of_atoms": 0.83, "density_g_per_cm3": 5.62, "volume_Å3_per_atom": 18.12, "magnetic_order": "none", "dimensions_of_bonding": 3, "is_polar": false, "nearest_neighbours_Å": {"Cu–As": 2.43, "Sr–F": 2.48}, "neighbours": {"Sr": "4 F at 2.48 Å and 4 As at 3.31 Å [SrF₄As₄ square antiprism]", "Cu": "4 As at 2.43 Å and 4 Cu at 2.90 Å [CuAs₄ tetrahedron, angles 107 to 115°]", "As": "4 Cu at 2.43 Å and 4 Sr at 3.31 Å", "F": "4 Sr at 2.48 Å"}, "shortest_distances_of_other_pairs_Å": {"Sr–Cu": 3.57}, "lowest_mixture_of_other_formulas": [{"formula": "SrCu2As2", "space_group": "P4/nmm", "share_of_atoms": 0.625, "formation_energy_eV_per_atom": -0.609, "structure_is_by_analogy": true}, {"formula": "SrF2", "space_group": "Fm-3m", "share_of_atoms": 0.375, "formation_energy_eV_per_atom": -4.24, "structure_is_from": "the Materials Project"}], "energy_above_that_mixture_meV_per_atom": 18}, "notes_on_the_results": {"notes": ["Through its 4 As and 4 F, Sr shares faces with 4 Sr, edges with 4 Sr and 4 Cu, and corners with 4 Sr and 8 Cu. Through its 4 As, Cu shares edges with 4 Sr and 4 Cu, and corners with 8 Sr and 4 Cu (Cu–As–Cu 115°).", "The formation energy is relative to fcc Sr (ferromagnetic in r²SCAN, unlike the real metal; the moments lower that metal by about 8 meV per Sr atom), fcc Cu, black As (not its usual form) and F₂ molecules.", "No lower state came from starting with parallel or opposed spins."]}, "run_times": {"relaxation_and_ground_state": ["The learned potential PET-MAD, first guess at the structure, which DFT may not use (8 atoms): 14 s on 4 vCPUs (AMD EPYC).", "r²SCAN single point, 8 runs: from 8 s (8 atoms, 216 k-points, light settings) to 17 s (16 atoms, 128 k-points, spin-polarised, light settings) on 4 vCPUs (AMD EPYC), summing to 1.7 min.", "r²SCAN single point, 2 runs (16 atoms, spin-polarised, light settings): 5 s (128 k-points) and 11 s (108 k-points) on 16 vCPUs (AMD EPYC).", "r²SCAN relaxation (8 atoms, 256 k-points, 6 steps): 18 s on 4 vCPUs (AMD EPYC).", "r²SCAN relaxation (8 atoms, 576 k-points, 6 steps): 14 s on 16 vCPUs (AMD EPYC).", "r²SCAN single point with band energies (8 atoms, 294 k-points, bands at 160 k-points): 16 s on 4 vCPUs (AMD EPYC).", "Together these used 18 vCPU-minutes."]}}